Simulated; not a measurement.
{"host": "amorphous W₃₉Si₂₃N₃₈", "what": "The cells of an amorphous conductor, as hosts for diffusing guests.", "lab_check": "Only four hosts' densities were compared with measured ones, and with no pass mark. The main method's was 3% under that of Ta–Si–N (from Pokela et al.'s atomic density, 1991), 7% over that of Ni–P (Ogi et al., 2002), 0.2% under that of CuZr (as quoted in arXiv:2508.11989), and 3% under that of Pd₄Si (as quoted by Rodríguez et al., 2022).", "method": "Plane-wave PAW r²SCAN, with a Gaussian smearing of 0.1 eV. The lattices and values are on a shifted 2×2×2 mesh, and the atoms were last relaxed at the one k-point (¼, ¼, ¼). PBEsol's and RPBE's densities only scale those cells to the same pressure. The states at the Fermi level are a mean over 0.5 eV, of both spins. Neighbours lie within 0.45 Å of the sum of the two covalent radii.", "cells": "3 periodic cells with no surface, chosen from four or five for a low energy and no strong Bragg peak, though so small a cell can be partly ordered or demixed. Learned potentials quenched them from the melt (NEP89, under 1 GPa, at about 7 and 30 K/ps), with springs to keep hot anions from pairing. The learned PET-MAD-S 1.6 annealed each briefly and kept whichever of 330 or more local disturbances, swaps of unlike atoms among them, lowered it, and r²SCAN relaxed it to about zero stress. Such a glass can still settle further, and a deposited film can be more porous, less pure or crystalline.", "atoms_in_a_cell": {"N": 43, "Si": 26, "W": 43}, "in_r²SCAN_without_spin": {"density_g_cm3": 10.99, "one_cell's_rough_bulk_modulus_GPa": 190, "states_at_the_Fermi_level_per_eV_and_atom": 0.27, "mean_Bader_charges_e": {"N": -1.89, "Si": 1.61, "W": 0.91}}, "density_g_cm3": {"r²SCAN": 10.99, "PBEsol": 11.07, "RPBE": 10.66}, "neighbours_in_r²SCAN": {"Si around N": {"count": 1.37, "mean_Å": 1.76}, "W around N": {"count": 2.6, "mean_Å": 2.13}, "N around Si": {"count": 2.27, "mean_Å": 1.76}, "Si around Si": {"count": 0.36, "mean_Å": 2.52}, "W around Si": {"count": 4.19, "mean_Å": 2.72}, "N around W": {"count": 2.6, "mean_Å": 2.13}, "Si around W": {"count": 2.53, "mean_Å": 2.72}, "W around W": {"count": 7.44, "mean_Å": 3.0}}, "cells_in_r²SCAN_Å": [{"lattice": [[11.399, 0.042, -0.046], [0.042, 11.199, 0.006], [-0.047, 0.006, 10.972]], "atoms": "N 7.28 7.47 1.82; N 9.69 9.18 1.82; N 5.86 7.70 10.27; N 10.58 4.05 5.89; N 1.57 8.32 2.66; N 7.80 8.28 4.44; N 2.10 0.11 2.72; N 1.65 2.07 1.20; N 9.58 3.18 2.75; N 8.56 8.59 10.54; N 6.24 9.85 6.12; N 0.27 1.82 4.00; N 8.47 7.27 7.09; N 5.73 6.53 7.62; N 6.92 5.25 5.73; N 2.20 5.02 0.70; N 6.79 5.37 2.95; N 10.19 10.45 4.20; N 8.37 0.63 3.06; N 4.22 4.93 6.19; N 10.80 0.53 1.58; N 2.60 3.79 3.19; N 7.09 0.12 9.62; N 6.46 2.35 2.41; N 0.88 1.90 6.71; N 4.17 0.62 6.10; N 9.24 5.71 4.17; N 6.67 5.17 0.33; N 10.73 6.92 9.91; N 9.58 3.33 9.97; N 5.62 2.72 5.06; N 7.21 10.30 1.17; N 0.18 5.35 2.69; N 4.60 9.25 8.02; N 4.31 5.41 9.96; N 5.33 0.69 0.80; N 4.59 6.74 1.57; N 8.02 3.21 4.58; N 9.36 5.50 1.19; N 4.17 2.87 1.27; N 6.77 2.64 10.44; N 5.15 9.33 2.38; N 5.24 7.12 4.50; Si 10.05 10.27 7.14; Si 5.47 6.10 5.92; Si 5.37 6.22 0.12; Si 7.71 5.83 1.50; Si -0.02 3.35 10.18; Si 6.05 10.66 10.84; Si 5.77 2.35 0.83; Si 0.95 7.19 7.02; Si 7.70 4.92 4.30; Si 9.81 10.78 2.54; Si 8.66 11.23 4.77; Si 0.75 1.18 2.44; Si 1.92 10.03 5.23; Si 3.92 8.26 5.02; Si 8.06 2.39 3.01; Si 10.79 0.16 10.79; Si 8.05 8.85 1.18; Si 3.67 1.93 8.95; Si 9.98 4.83 2.68; Si 9.33 7.51 4.16; Si 1.70 9.85 0.08; Si 6.90 4.29 9.84; Si 5.86 6.89 2.81; Si 1.67 5.22 3.69; Si 2.58 5.29 9.95; Si 2.59 3.51 1.48; W 6.07 0.70 5.71; W 11.10 1.17 8.22; W 2.27 5.14 6.28; W 8.06 9.01 6.33; W 3.64 10.38 9.44; W 11.16 7.73 2.37; W 1.67 3.21 8.08; W 3.30 0.66 1.11; W 3.57 0.63 4.19; W 1.77 2.87 5.10; W 6.99 3.17 6.48; W 0.17 5.80 0.55; W 4.15 2.77 6.42; W 10.16 7.87 8.21; W 6.28 10.22 8.05; W 3.18 9.53 2.94; W 1.58 1.15 10.14; W 9.33 5.34 9.70; W 10.70 8.74 10.88; W 9.99 2.68 4.87; W 4.25 7.43 8.94; W 7.48 7.92 8.98; W 2.41 0.57 7.03; W 8.61 1.11 6.94; W 4.25 8.77 0.49; W 2.44 7.14 1.28; W 6.12 0.07 2.72; W 0.74 9.95 8.60; W 4.93 4.55 8.16; W 8.55 1.66 9.57; W 7.64 5.48 7.74; W 1.67 7.63 9.63; W 6.08 1.75 8.52; W 9.02 10.34 9.29; W 11.02 8.85 5.43; W 2.82 8.80 7.20; W 4.46 2.73 3.47; W 10.03 5.93 6.42; W 6.09 9.31 4.28; W 9.88 3.58 7.81; W 1.70 7.55 4.60; W 0.43 5.42 8.64; W 11.32 0.43 5.58"}, {"lattice": [[10.983, -0.1, -0.013], [-0.099, 11.24, -0.001], [-0.012, -0.001, 11.316]], "atoms": "N 8.31 5.31 11.03; N 3.25 10.56 9.49; N 10.38 9.62 4.68; N 7.23 8.70 1.69; N 8.62 11.11 0.63; N 2.39 4.70 10.68; N 1.26 8.75 9.17; N 7.54 3.79 8.89; N 6.00 3.71 11.29; N 7.69 3.55 4.16; N 0.64 6.04 4.69; N 9.01 1.87 10.25; N 10.72 4.41 9.66; N 8.97 4.81 6.77; N 8.90 7.21 5.52; N 6.22 4.16 6.33; N 2.17 7.96 0.72; N 8.52 1.29 3.04; N 6.16 1.36 8.55; N 3.37 10.35 0.75; N 3.54 8.20 3.58; N 5.27 6.20 2.84; N 7.45 6.53 8.31; N 9.80 9.03 10.45; N 0.92 8.15 6.38; N 8.42 2.40 6.68; N 3.86 7.85 9.97; N 10.09 3.60 1.05; N 10.75 6.40 0.31; N 0.48 3.51 3.52; N 2.26 2.98 1.22; N 5.06 8.40 0.91; N 9.19 5.50 3.26; N 3.03 4.65 4.37; N 9.78 7.44 8.18; N 5.81 6.02 10.25; N 8.87 -0.03 5.60; N 5.19 2.25 4.81; N 1.70 5.58 2.11; N 8.61 0.14 8.10; N 7.14 8.95 7.91; N -0.02 10.21 7.50; N 2.12 6.09 8.40; Si 6.78 0.07 0.13; Si 0.13 8.50 7.85; Si 7.31 5.36 9.59; Si 2.62 7.72 8.77; Si 7.54 4.20 0.88; Si 6.09 10.66 4.43; Si 0.53 3.01 6.94; Si 10.05 4.90 11.15; Si 1.46 4.93 3.68; Si 7.84 3.81 5.83; Si 0.82 0.61 11.05; Si 10.27 10.96 1.43; Si 2.79 4.67 1.06; Si 2.71 0.66 6.27; Si 10.10 6.61 4.30; Si 0.92 7.02 1.53; Si 9.04 3.47 7.96; Si 7.12 7.08 4.94; Si 7.74 0.82 6.60; Si 8.81 6.49 7.15; Si 1.51 0.12 3.20; Si 1.40 4.75 9.28; Si 9.71 7.79 0.47; Si 3.78 7.31 0.34; Si 3.54 5.10 7.85; Si 3.71 7.86 6.62; W 10.73 8.85 2.80; W 5.35 2.21 1.27; W 2.31 2.51 10.52; W 4.69 9.74 10.59; W 9.43 3.39 3.07; W 1.04 10.10 5.71; W 5.47 6.07 6.52; W 1.00 2.01 4.80; W 3.93 1.01 3.83; W 4.35 1.10 9.52; W 8.69 2.00 1.05; W 4.22 3.68 5.64; W 4.09 6.29 4.45; W 8.28 8.29 9.42; W 5.64 7.75 8.84; W 3.72 9.87 4.84; W 10.80 2.21 9.20; W 6.92 2.25 10.25; W 5.74 8.40 3.12; W 0.48 2.16 1.84; W 8.39 9.38 4.79; W 2.52 9.42 2.27; W 5.27 0.89 6.58; W 8.44 7.46 2.58; W 10.13 0.30 3.97; W 5.64 3.23 7.97; W 0.71 9.42 11.13; W 10.36 0.62 7.08; W 6.59 10.61 8.86; W 1.41 11.01 8.81; W 5.20 5.29 1.02; W 7.09 5.23 3.08; W 7.77 10.44 2.53; W 6.96 7.39 0.21; W 4.38 3.97 10.07; W 1.78 7.72 4.73; W 9.40 -0.07 9.86; W 5.05 10.67 1.93; W 2.96 0.97 1.37; W 6.02 8.88 6.28; W 3.95 10.13 7.67; W 6.59 1.74 3.44; W 2.85 2.70 7.78"}, {"lattice": [[10.8, -0.025, 0.083], [-0.031, 11.49, 0.317], [0.078, 0.316, 11.201]], "atoms": "N 6.06 6.27 4.18; N 10.09 4.71 0.75; N 8.15 1.19 5.21; N 7.12 9.63 1.03; N 3.62 10.42 6.70; N 1.54 4.15 5.65; N 0.23 7.48 4.64; N 10.65 3.11 2.88; N 5.50 1.23 4.74; N 5.38 3.41 1.02; N 8.76 5.72 4.42; N 2.62 3.44 11.21; N 9.14 3.50 6.85; N 0.43 1.67 6.78; N 1.97 7.46 2.40; N 0.18 10.06 4.60; N 7.09 5.27 6.67; N 8.60 1.09 8.11; N 1.25 1.15 4.06; N 3.65 2.90 8.57; N 0.80 1.16 1.27; N 3.19 6.04 4.79; N 7.41 5.34 1.88; N 5.37 7.76 0.99; N 8.71 8.48 8.69; N 1.13 9.47 6.81; N 6.55 2.55 7.06; N 4.24 5.76 2.16; N 6.78 1.49 2.63; N 4.57 8.26 3.77; N 4.50 4.08 6.22; N 7.63 5.27 10.45; N 5.82 8.17 9.06; N 9.09 11.33 0.67; N 8.48 7.94 2.84; N 5.79 11.52 8.49; N 9.64 0.26 2.82; N 3.02 1.43 5.87; N 6.81 3.69 4.43; N 3.08 3.41 3.76; N 9.57 3.61 9.44; N 8.19 2.79 0.60; N 6.79 0.75 0.26; Si 8.23 2.06 6.73; Si 6.17 3.94 6.05; Si 0.30 2.77 9.66; Si 3.04 10.38 2.29; Si 6.66 2.27 1.10; Si 8.45 10.30 10.95; Si 1.67 6.17 8.24; Si 2.90 1.63 4.09; Si 7.28 5.22 3.66; Si 10.31 6.17 3.75; Si 8.40 4.46 0.70; Si 7.89 9.19 3.85; Si 3.24 4.35 5.20; Si 6.50 2.71 8.89; Si 1.57 8.02 10.17; Si 9.86 7.89 1.89; Si 1.94 0.70 9.81; Si 5.92 5.15 9.43; Si 10.59 11.12 1.57; Si 0.12 1.44 2.88; Si 0.56 10.32 10.30; Si 5.16 11.46 0.62; Si 6.95 2.02 4.24; Si 8.36 6.31 6.03; Si 10.57 8.63 5.92; Si 4.44 6.50 3.69; W 3.23 3.99 1.71; W 3.37 7.43 6.57; W 0.76 6.12 1.32; W 7.53 7.18 9.89; W 7.32 7.51 1.21; W 5.72 9.47 10.65; W 8.16 8.86 6.63; W 5.87 6.75 7.55; W 1.00 11.44 6.00; W 5.32 9.50 7.49; W 10.42 9.64 8.24; W 3.79 9.85 4.80; W 7.73 11.29 2.28; W 0.72 3.29 0.76; W 4.39 3.51 10.38; W 6.00 8.07 5.26; W 4.81 0.55 6.49; W 1.11 8.96 1.23; W 6.50 10.83 5.22; W 9.22 10.87 5.09; W 5.58 5.42 0.62; W 9.89 6.84 7.95; W 4.77 0.52 2.89; W 2.28 1.82 7.60; W 1.14 6.10 5.88; W 7.65 10.71 8.60; W 3.38 7.30 0.90; W 2.36 10.32 8.27; W 1.55 8.93 3.85; W 10.55 0.60 8.43; W 4.37 0.97 9.20; W 9.88 8.20 10.62; W 10.74 5.37 9.98; W 8.56 1.78 10.16; W 5.53 9.48 2.39; W 8.33 4.79 8.38; W 0.20 3.86 7.26; W 2.61 5.58 10.51; W 3.81 7.63 9.19; W 2.97 1.15 0.72; W 3.87 4.87 8.04; W 1.14 4.24 3.48; W 3.16 10.20 10.95"}], "run_times": ["r²SCAN relaxations of a host's cell, and its pressures in PBEsol and RPBE, in the DFT code, 3 runs (112 atoms): 41 to 68 s each on one H200.", "r²SCAN relaxations of a host's cell, and its pressures in PBEsol and RPBE, in the DFT code (112 atoms): 46 s on one H100.", "a search for open vacancies on the learned potential PET-MAD-S 1.6, 3 runs (112 atoms): 1,667 to 2,782 s each on 8 vCPUs (AMD EPYC).", "a search for paths on the learned potential PET-MAD-S 1.6, 3 runs (111 atoms): 1,787 to 2,984 s each on 4 vCPUs (AMD EPYC, Intel Xeon).", "r²SCAN relaxations and elastic bands in the DFT code, for a hop into a vacancy, 12 runs (111 atoms): 34 to 75 s each on one H200.", "searches for lower electronic states, and single points in r²SCAN, PBEsol and RPBE, in the DFT code (112 atoms): 30 s on one H100.", "searches for lower electronic states, and single points in r²SCAN, PBEsol and RPBE, in the DFT code, 2 runs (112 atoms): 32 s each on one H200.", "r²SCAN relaxations at two volumes in the DFT code (112 atoms): 17 s on one H200."]}